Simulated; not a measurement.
{"formula": "TlAg2RhBr6", "space_group": "R-3", "property": "refractive index and optical absorption", "method": {"name": "r²SCAN+rVV10 by independent particles, moved to HSE06's gap, without excitons, local fields, phonons or spin–orbit coupling", "program": "dft", "known_error": "In our tests on 54 crystals with direct gaps over 1.2 eV, it missed the refractive index measured below the gap by 3% on average, while Abbe numbers were about a quarter too high, and absorption near the edge was often only half the measured."}, "notes": ["If p, d or f levels of Tl form a band edge, spin–orbit coupling mixes them, which can brighten a weak or forbidden transition, though not one that parity forbids.", "The onsets share the error of HSE06's gap. In our tests on 13 compounds of Ru, Rh or Os without moments, to which it gave under 2.3 eV, HSE06's gap was always wider than the measured one, by 0.35 eV on average.", "In our tests on five halides of Tl or Pb, HSE06's gap with the coupling was 0.4 to 1.0 eV narrower than the measured one.", "Coordinates of k are in the reciprocal axes of the conventional cell.", "The remaining notes are on the crystal's structure and ground state.", "r²SCAN+rVV10 puts Cu's and Ag's filled d levels too high, so such a compound's gap is typically 1 to 2 eV too narrow, and can close."], "caution": "Some of these results are doubtful; see the notes after them.", "structure": {"cell": {"a": 6.896, "c": 20.778}, "sites": [["Tl", "3a", 0, 0, 0], ["Ag", "6c", 0, 0, 0.1563], ["Rh", "3b", 0, 0, 0.5], ["Br", "18f", 0.028, 0.306, 0.4296]], "relaxed_in": "r²SCAN+rVV10", "starting_structure": "a calculated one from the Alexandria database"}, "values": {"refractive_index_at_long_wavelengths": 2.25, "electronic_permittivity": 5.07, "refractive_index_at_589_nm": 2.43, "refractive_index_at_589_nm_by_polarisation": {"across c": 2.42, "along c": 2.45}, "birefringence_at_long_wavelengths": 0.007, "birefringence_at_589_nm": 0.024, "abbe_number": null, "onset_of_direct_absorption_at_1_per_μm_eV": 2.56, "onset_above_band_gap_eV": 0.33, "onset_of_direct_absorption_at_10_per_μm_eV": 2.8, "direct_absorption_at_589_nm_per_μm": 0, "efficiency_of_an_ideal_solar_cell_0.5_μm_thick_by_direct_absorption_percent": 10.3}, "ground_state": {"method": "r²SCAN+rVV10", "program": "dft", "energy_above_hull_meV_per_atom": 46, "magnetic_order": "none"}, "notes_on_the_results": {"notes": ["Every transition is moved up by 1.02 eV, which makes the least direct gap 2.45 eV, as in HSE06. The band gap in HSE06 is 2.23 eV, and without phonons nothing is absorbed between the two.", "The transition across r²SCAN+rVV10's least direct gap, at the zone-boundary point k = (0.5, 0, 0.5), is forbidden or nearly so: its Kane energy 2|p|²/m is under 0.01 eV. The first transition at that point whose mean Kane energy is 1 eV or more lies 1.43 eV higher.", "The polarisations' onsets lie close together: their spread, from where one reaches 1 per μm to where all do, is 0.05 eV.", "Up to 9 eV, the mean ε₂, smoothed by 0.1 eV, has peaks of 2.2 at 2.9 eV, 4.4 at 5.0 eV, 5.7 at 6.4 eV and 3.7 at 7.7 eV.", "The mean index rises by 0.3018 from 656 to 486 nm, for an Abbe number of 4.7, which doesn't count, since the crystal absorbs at or near those wavelengths.", "Sunlight (AM1.5G) offers 10.1 mA/cm² above the band gap of 2.23 eV, of which a film 500 nm thick on a mirror, with no reflection at its front, absorbs 5.8 by direct transitions. With only the radiative loss of a perfect absorber with that gap, a film's efficiency would be 10.3%.", "Spin–orbit coupling, which is left out, narrows the least direct gap by 0.06 eV, and may move the onsets by as much."]}, "run_times": {"this_property": ["HSE06 single point (10 atoms, 4×4×4 k-mesh): 16 s on 16 vCPUs (Intel Xeon).", "r²SCAN+rVV10 single point with independent-particle optics (10 atoms, 4×4×4 k-mesh, 111 bands, k·p interpolation between the k-points): 65 s on 4 vCPUs (Intel Xeon).", "r²SCAN+rVV10 single point with independent-particle optics (10 atoms, 4×4×4 k-mesh, 1 k-point for the optics, 22 empty bands): 47 s on 4 vCPUs (Intel Xeon).", "Together these used 12 vCPU-minutes."]}}